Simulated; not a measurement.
{"series": "Y adatoms on faces of Al", "what_changes": "the face", "about": "These values are gathered from the members' own records, and the series may have further members that aren't given here. A pair of members is compared in the methods that have both. The methods disagree on it if two put it in opposite orders, each by more than any stated margin, and it's otherwise too close to tell if one is within that margin. Signs are counted likewise. A percentage is null where the mean size is within the margin. Agreement between methods doesn't show that they're right.", "quantities": [{"quantity": "barrier for hopping, in the easiest direction, in eV", "methods_and_checks": ["Plane-wave PAW in the DFT code. Sites and paths were searched on a learned potential that was corrected to each member's first method, and were converged in every semilocal one, while any hybrid's values are single points. A barrier for hopping is the highest saddle on the lowest route that was found from the adatom's lowest site to a copy of it, less that site's energy. On flat faces, mostly of metals, r²SCAN+rVV10's barriers have a median error of 26% against 87 measurements, which misses our mark of 20%."], "members": [{"member": "Al(100)", "r²SCAN+rVV10": 0.453, "PBEsol": 0.44, "RPBE": 0.433}, {"member": "Al(110)", "note": "Its own record lists a doubt, and the adatom is only metastable on the surface. A rearranged structure has an adsorption energy of -5.65 eV in r²SCAN+rVV10.", "r²SCAN+rVV10": 0.338}, {"member": "Al(111)", "r²SCAN+rVV10": 0.149, "PBEsol": 0.152, "RPBE": 0.124}], "agreement": {"margin": 0.02, "all methods": {"on_each_member's_sign": {"agree": 2, "disagree": 0}, "on_each_pair's_order": {"agree": 1, "disagree": 0}}, "PBEsol against r²SCAN+rVV10": {"on_each_member's_sign": {"agree": 2, "disagree": 0}, "on_each_pair's_order": {"agree": 1, "disagree": 0}, "mean_difference": -0.005, "mean_absolute_difference_as_percent_of_the_mean_size": 2.7, "mean_absolute_difference_in_changes_between_members_as_percent_of_their_mean_size": 5.3}, "RPBE against r²SCAN+rVV10": {"on_each_member's_sign": {"agree": 2, "disagree": 0}, "on_each_pair's_order": {"agree": 1, "disagree": 0}, "mean_difference": -0.0225, "mean_absolute_difference_as_percent_of_the_mean_size": 7.5, "mean_absolute_difference_in_changes_between_members_as_percent_of_their_mean_size": 1.6}}}, {"quantity": "barrier for exchange with a surface atom, in eV", "methods_and_checks": ["Plane-wave PAW in the DFT code. Sites and paths were searched on a learned potential that was corrected to each member's first method, and were converged in every semilocal one, while any hybrid's values are single points. In an exchange the adatom takes a surface atom's place, and that atom becomes the adatom. On flat faces, mostly of metals, r²SCAN+rVV10's barriers have a median error of 26% against 87 measurements, which misses our mark of 20%."], "members": [{"member": "Al(100)", "r²SCAN+rVV10": 0.392, "PBEsol": 0.311, "RPBE": 0.258}, {"member": "Al(110)", "note": "Its own record lists a doubt, and the adatom is only metastable on the surface. A rearranged structure has an adsorption energy of -5.65 eV in r²SCAN+rVV10.", "r²SCAN+rVV10": 0.244, "PBEsol": 0.158, "RPBE": 0.174}], "agreement": {"margin": 0.02, "all methods": {"on_each_member's_sign": {"agree": 2, "disagree": 0}, "on_each_pair's_order": {"agree": 1, "disagree": 0}}, "PBEsol against r²SCAN+rVV10": {"on_each_member's_sign": {"agree": 2, "disagree": 0}, "on_each_pair's_order": {"agree": 1, "disagree": 0}, "mean_difference": -0.0835, "mean_absolute_difference_as_percent_of_the_mean_size": 26.3, "mean_absolute_difference_in_changes_between_members_as_percent_of_their_mean_size": 3.4}, "RPBE against r²SCAN+rVV10": {"on_each_member's_sign": {"agree": 2, "disagree": 0}, "on_each_pair's_order": {"agree": 1, "disagree": 0}, "mean_difference": -0.102, "mean_absolute_difference_as_percent_of_the_mean_size": 32.1, "mean_absolute_difference_in_changes_between_members_as_percent_of_their_mean_size": 43.2}}}, {"quantity": "adsorption energy, in eV", "methods_and_checks": ["Plane-wave PAW in the DFT code. Sites and paths were searched on a learned potential that was corrected to each member's first method, and were converged in every semilocal one, while any hybrid's values are single points. An adsorption energy is from the clean slab and the free atom, and is negative where the atom binds. Against 26 measured adsorption energies of metal atoms, nearly all on metals, r²SCAN+rVV10's median error is 26% (0.53 eV; always guessing the measured median gives 15%), and it binds too strongly in 21. That misses our mark of 10%."], "members": [{"member": "Al(100)", "r²SCAN+rVV10": -3.943, "PBEsol": -4.263, "RPBE": -3.594}, {"member": "Al(110)", "note": "Its own record lists a doubt, and the adatom is only metastable on the surface. A rearranged structure has an adsorption energy of -5.65 eV in r²SCAN+rVV10.", "r²SCAN+rVV10": -4.631, "PBEsol": -4.858, "RPBE": -4.109}, {"member": "Al(111)", "r²SCAN+rVV10": -3.72, "PBEsol": -4.04, "RPBE": -3.247}], "agreement": {"margin": 0.02, "all methods": {"on_each_member's_sign": {"agree": 3, "disagree": 0}, "on_each_pair's_order": {"agree": 3, "disagree": 0}}, "PBEsol against r²SCAN+rVV10": {"on_each_member's_sign": {"agree": 3, "disagree": 0}, "on_each_pair's_order": {"agree": 3, "disagree": 0}, "mean_difference": -0.289, "mean_absolute_difference_as_percent_of_the_mean_size": 7.1, "mean_absolute_difference_in_changes_between_members_as_percent_of_their_mean_size": 10.2}, "RPBE against r²SCAN+rVV10": {"on_each_member's_sign": {"agree": 3, "disagree": 0}, "on_each_pair's_order": {"agree": 3, "disagree": 0}, "mean_difference": 0.448, "mean_absolute_difference_as_percent_of_the_mean_size": 10.9, "mean_absolute_difference_in_changes_between_members_as_percent_of_their_mean_size": 19.0}}}]}